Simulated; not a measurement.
{"formula": "HfTiO4", "space_group": "P-1", "property": "point defect", "of": {"defect": "Nb on Hf's site"}, "method": {"name": "HSE06 supercell at one k-point, with the atoms relaxed from where r²SCAN left them after a search in PBEsol, and corrected for its size, with r²SCAN's changes of energy in a larger supercell of 192 atoms", "program": "VASP 6.6.1, with our DFT code for the band gap and the permittivities, and pydefect 0.10.1 for the correction", "known_error": "Twenty donors' levels were 0.13 eV from measured ones on average, but the eight deeper than 0.1 eV were 0.3 off and the worst 1.2; those tests had no larger supercell and no relaxation in the hybrid."}, "notes": ["Charges from +1 to −1 were calculated, in a supercell of 96 atoms whose images lie 10.7 Å apart. There, at one mean-value k-point, away from Γ, VASP relaxed 22 defect structures with PBEsol, and then, with r²SCAN, the best at each charge that the defect held. A relaxation stops, often at its first step in the second functional, once it is predicted to gain under 4 meV more in the first or 8 meV in the second, and that gain is counted. One that runs out of steps may have up to 50 meV left. The size correction (after Kumagai and Oba) uses a static permittivity of 18 to 30 by axis.", "Where Nb has a partly filled d or f shell, its levels are less sure, since its starting structures and spins come from semilocal functionals, and a hybrid too can misplace such a shell.", "Each charge's spin was chosen at a k-point that splits degenerate levels, and in PBEsol unless another came close there, so a higher one may be the true one. Only the nearest neighbours are listed, so longer bonds may be left out.", "In such a compound of Ti, HSE06's gap may be too wide as well as too narrow, and the levels' depths err with it.", "The remaining notes are on the crystal's structure and ground state.", "In a wide-gap oxide of Ti, V, Nb, Ta, Mo or W, the gap in r²SCAN is typically 0 to 15% below the measured edge of absorption, by our tests."], "structure": {"cell": {"a": 4.88, "b": 5.021, "c": 5.354, "alpha": 94.65, "beta": 92.22, "gamma": 94.22}, "sites": [["Hf", "2i", 0.0248, 0.2801, 0.2184], ["Ti", "2i", 0.473, 0.2427, 0.6911], ["O", "2i", 0.218, 0.0831, 0.8826], ["O", "2i", 0.2474, 0.5915, 0.0779], ["O", "2i", 0.2557, 0.524, 0.5628], ["O", "2i", 0.291, 0.0434, 0.3849]], "relaxed_in": "r²SCAN", "starting_structure": "an ordered model of a disordered alloy, made by putting other elements into a structure from the Materials Project or the Crystallography Open Database and relaxing it with the learned potential PET-OMat"}, "values": {"host_band_gap_eV": 4.95, "stable_charges": [1, 0, -1], "transition_levels": [{"charges": "+1/0", "above_valence_band_eV": 3.74, "below_conduction_band_eV": 1.22}, {"charges": "0/-1", "above_valence_band_eV": 4.3, "below_conduction_band_eV": 0.65}], "capture_of_a_carrier": {"charge_before": 0, "captures": "hole", "zero_phonon_line_eV": 3.74, "relaxation_energy_eV": 0.9, "mean_phonon_energy_meV": 81, "huang_rhys_factor": 11.1, "classical_barrier_to_nonradiative_capture_eV": 2.23, "emission_peak_if_radiative_eV": 2.83, "emission_width_at_300_K_eV": 0.67}}, "ground_state": {"method": "r²SCAN", "program": "our DFT code", "energy_above_hull_meV_per_atom": 16, "magnetic_order": "none"}, "notes_on_the_results": {"notes": ["VASP then relaxed the perfect cell and three of the defect's structures in HSE06, on the same lattice. The perfect cell's atoms moved by up to 0.02 Å, which gained 0.07 eV, and the defect's structures were given the same moves beforehand. The valence-band top is the perfect cell's highest level, moved by r²SCAN's step from its k-point to the true top. The gap of 4.95 eV is HSE06's by our DFT code on r²SCAN's structure, plus the 0.04 eV by which relaxing widened it at the cell's k-point. These values leave out spin–orbit coupling, which hardly changes the ground state's gap.", "With r²SCAN, VASP also relaxed the states that are stable or nearly so in a larger supercell, of 192 atoms whose images lie 13.5 Å apart, and corrected them likewise. That changed their energies by +0.01 eV at +1, 0.00 eV at 0 and +0.01 eV at −1. HSE06 wasn't run in that cell, and its energies at those charges are given the same changes.", "As the Fermi level rises through the gap, the defect's charge goes from +1 to 0, then −1. (+1/0) lies 3.74 eV above the valence-band top and 1.22 eV below the conduction-band bottom. (0/−1) lies 4.30 eV above the valence-band top and 0.65 eV below the conduction-band bottom.", "Counting from the valence-band top, the study from r²SCAN's energies, in HSE06's gap of 4.91 eV on r²SCAN's structure, has (+1/0) at 3.74 eV; (0/−1) at 4.12 eV.", "At a charge of +1, it has 7 O at 1.94 to 2.29 Å, where Hf had 7 O at 2.04 to 2.33 Å. At a charge of 0, with one unpaired electron and 87% of the atoms' spin on one Nb, it has 7 O at 2.03 to 2.33 Å, where Hf had 7 O at 2.04 to 2.33 Å. At a charge of −1, with two unpaired electrons and 71% of the atoms' spin on one Nb, it has 7 O at 2.08 to 2.33 Å, where Hf had 7 O at 2.04 to 2.33 Å.", "The defect's own relaxation in HSE06 gained 0.01 eV at +1, 0.05 eV at 0 and 0.12 eV at −1.", "At a charge of 0 the defect can capture a hole from the valence-band top, which frees 3.74 eV. The atoms then move, by 1.5 amu^½ Å in mass-weighted distance, and give 0.90 eV to phonons, so the emission peaks at 2.83 eV. Of that relaxation, 0.30 eV is the correction for the cell's size, mostly for the ions' polarisation beyond it. The motion and its forces are only those within the cell. By the forces that set off that motion, the phonons' mean energy is 81 meV, and so the Huang–Rhys factor is 11. That makes the band 0.64 eV wide at half its height in the cold, and 0.67 eV at 300 K. The two states' parabolas cross 2.2 eV up, which is the classical barrier to capture without light. Any error in HSE06's gap passes into these energies. Stiff modes rule the phonons' mean energy, so the Huang–Rhys factor is a lower bound. In our one test, HSE06 put the emission of C in GaN 0.6 eV too low."]}, "run_times": {"this_property": ["Our DFT code, r²SCAN single point (12 atoms, 80 k-points): 9 s on 4 vCPUs (Intel Xeon 6975P-C).", "Our DFT code, HSE06 single point with band energies (12 atoms, 48 k-points, bands at 8 k-points): 93 s on 16 vCPUs (AMD EPYC).", "Our DFT code, r²SCAN single point with band energies (12 atoms, 160 k-points, bands at 4 k-points): 17 s on 4 vCPUs (Intel Xeon 6975P-C).", "Our DFT code, r²SCAN DFPT Γ-point phonons, permittivity and Born charges with their ground state (12 atoms, 80 k-points, further k-points of its own for the field's response): 1.7 min on 4 vCPUs (Intel Xeon Platinum 8488C).", "pydefect, finite-size charge corrections, 28 runs: 2 to 3 s each on 4 vCPUs, summing to 65 s.", "Its runs, timed or not, include those on the perfect crystal, and the semilocal search for the defect's structures."]}}